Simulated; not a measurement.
{"formula": "Ag3CuPd3O8", "space_group": "C2/m", "property": "altermagnetism and spin splitting", "method": {"name": "r²SCAN+U (U = 3 eV on Cu)", "program": "dft", "known_error": "Its classing of a given order agreed with a second analysis for all 137 antiferromagnets in our tests, so it is as sure as the calculated order and structure."}, "notes": ["These values belong to the calculated collinear order, which may well not be the real one, and another order would have others.", "The remaining notes are on the crystal's structure and ground state.", "r²SCAN+U can choose the wrong magnetic order, or give one to a crystal that really has none."], "caution": "The crystal's structure or ground state is in some doubt; see the notes after the results.", "structure": {"cell": {"a": 10.499, "b": 6.263, "c": 7.089, "beta": 118.18}, "sites": [["Ag", "2a", 0, 0, 0], ["Ag", "4e", 0.25, 0.25, 0], ["Cu", "2d", 0, 0.5, 0.5], ["Pd", "2c", 0, 0, 0.5], ["Pd", "4f", 0.25, 0.25, 0.5], ["O", "4i", 0.1118, 0, 0.3315], ["O", "4i", 0.382, 0, 0.6428], ["O", "8j", 0.1394, 0.2324, 0.6686]], "relaxed_in": "r²SCAN+U (U = 3 eV on Cu)", "starting_structure": "a calculated one from the Alexandria database"}, "values": {"is_altermagnet": false, "largest_spin_moment_within_a_sphere_μB": 0.69}, "ground_state": {"method": "r²SCAN+U", "program": "dft", "energy_above_hull_meV_per_atom": 45, "magnetic_order": "antiferromagnetic"}, "notes_on_the_results": {"notes": ["In the calculated order, spins are parallel out to 6.26 Å, and opposed in all of the Cu–Cu pairs at 7.09 Å and in all at 7.24 Å. The real crystal's pattern can be another.", "It isn't an altermagnet, since a translation takes one spin's atoms to the other's, which makes the two spins' bands the same at every k-point. None of the orders that were searched is one.", "The remaining notes are on the crystal's structure and ground state.", "The crystal comes out as a metal with its U, which suits insulators: a U favours moments, and an order of charges or orbitals that would open a gap can be missed."]}}